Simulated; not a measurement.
{"property": "core-level binding energies and their shifts (XPS)", "surface": "hydroxylated monoclinic ZrO₂(001), with 7.5 bridging OH per nm²", "species": "AcOH (acetic acid), after a reaction on the surface. It is split into C2H3O2 (bonded to the surface's Zr) and H (bonded to the surface's O). Within the adsorbate 1 O–H bond opened.", "structure_from": "r²SCAN+rVV10 in our DFT code relaxed it, after a search with a learned potential. That search was for the whole adsorbate and met this product on the way, so other products may lie lower, and the barrier to it wasn't calculated. In that functional it lies at -1.61 eV from the clean slab and the free adsorbate.", "series": ["Core levels of the products of the adsorption of AcOH on monoclinic ZrO₂(001), changing how the surface is ended"], "slab": "The slab was cut from the bulk crystal, with 4 trilayers, of which the lowest is held. Water was split on it, at places that were sought with the learned potential PET-MAD and ranked in r²SCAN+rVV10. Its back has the same ending, which is held too. Here its cell has 20 H, 74 O, 32 Zr and 2 C in all, on 1.07 nm², which makes 0.93 of the added species per nm².", "definition": "A binding energy is the energy that takes one electron out of that atom's core shell, with the other electrons relaxed and the nuclei held, as in the main line of an X-ray photoelectron spectrum (XPS). It counts from the clean face's vacuum level, with the substrate's own lines held where they are on the clean face, as spectra are aligned in practice. A measured spectrum counts from the sample's Fermi level, and so lies several eV lower, so it's the distances between the lines here, the substrate's included, that compare with one. A shift is this line less the other, so that a positive one is a higher binding energy. Its initial-state part is the change in the depth of the shell's Kohn–Sham level without a hole, and its final-state part is the rest, which is negative where the hole is better screened. Satellites, multiplets and vibrations are left out.", "method": "Plane-wave PAW DFT in VASP 6.6.1, in r²SCAN, HSE06 and PBEsol, all on that one structure, with a cutoff of 450 eV, real-space projectors, Gaussian smearing of 0.05 eV, the Γ point, and the Coulomb kernel cut off across the vacuum. The PAW files are H, O, Zr_sv and C. Each energy is the difference of two self-consistent total energies, with and without the hole (ΔSCF). The hole is spherical and has no spin, and the rest of the core is frozen. The runs have no spin. The electron leaves the slab. Our own classical correction turns the thin slab, with a hole in every cell, into a thick solid with one hole. It treats the hole as a charge in a layered dielectric (after Komsa and Pasquarello, Phys. Rev. Lett. 110, 095505, 2013), whose permittivity is the slab's own answer to a field in r²SCAN. With a hole the bands' fillings are held, with few or no empty bands, so VASP's warnings of too few bands and of their order are expected. The energy is minimised until a step gains under 3 meV, or for at most 16 steps (twice, if those still gain over 30), in PBEsol from the ground state's orbitals, and then in each other functional from the last one's. That aims at the state which grows out of the ground state, though where the hole pulls an empty level down, electrons can drift into it. Charges are Bader's, from critic2, and count the hole's own. They're only a rough guide to a shift, since a hole makes its atom's basin swell, and the border between two atoms of one element moves easily. So a species' gain of Bader electrons overstates what the hole draws from the slab, most of all where its atom is bonded to the surface. A bond here is a distance within about 0.4 Å of the sum of two covalent radii.", "scale": "The calculation gives only differences, so each functional is made to match one measured line of each element, which no shift depends on: O 1s at 539.9 eV in H2O gas (as given by Ozaki et al., 2016); C 1s at 290.84 eV in CH4 gas (as given by Wang and Chong, 2025); Zr 3d5/2 at 178.8 eV from the Fermi level in zirconium (as given by the X-Ray Data Booklet), with HSE06 made to match r²SCAN on ZrCl4 gas instead. ", "known_errors": "Our lab check was on OH, water and small molecules on oxides, half of them on TiO₂. r²SCAN missed 14 measured shifts between two lines of one element in one sample by 0.30 eV on average, or 11% of their mean size (HSE06 by 0.31 eV and PBEsol by 0.29 eV), and by 1.1 at most, and had the right sign in 14 of the 14 of 0.2 eV or more. It missed 4 distances between lines of unlike elements by 0.34 eV on average, or 0.16% (HSE06 by 0.26 eV and PBEsol by 0.53 eV), and by 0.5 at most. That met our own marks. It had no case like this one, with such a species on this sort of substrate, so these values' errors may be larger. A transition metal's own line in a compound is less sure: r²SCAN missed 6 measured shifts of Ti, Cr, Fe and Co between gases by 0.45 eV on average, or 18% (HSE06 by 0.30 eV). The scale of Zr is set in a metallic crystal, and carries over to other materials less well. On such scales r²SCAN's binding energies of gases were off from measurements by -0.1 to +0.1 eV for Sn, -1.2 to -0.3 eV for Ti, -1.1 to -0.3 eV for Cr, +0.3 to +0.4 eV for Fe and +0.2 to +0.9 eV for Co (at most 0.3%), and no other element was tested. A distance between such a line and another element's has that error too, and shifts between like compounds should be surer. On the molecules by which we chose the PAW files, r²SCAN's shifts differed on average from those of all-electron PySCF, whose whole core relaxes, by 0.03 eV for O (2%; 8 molecules; 0.05 eV in the final-state part alone), 0.05 eV for C (1%; 10 molecules; 0.03 eV in the final-state part alone) and 0.05 eV for Zr (2%; 4 molecules; 0.05 eV in the final-state part alone). In tests on a few insulators and semiconductors, a line moved by 0.03 eV on average and 0.16 at most with the holes twice as far apart, at the same coverage (21 holes, in PBEsol); by 0.03 eV on average and 0.10 at most with a thicker slab (9 holes, in PBEsol); by 0.01 eV on average and 0.08 at most with a finer k-mesh (15 holes, in PBEsol); by 0.03 eV on average and 0.13 at most with a cutoff of 600 eV and exact projectors (9 holes, in r²SCAN). Between our thin slabs of one compound, the distance of the substrate's own lines from each other varies by up to about 0.4 eV (0.7 in SrTiO₃). No shift of a surface species from a free molecule was checked against measurements, and such a one also has the error of the face's vacuum level. The lines are for this coverage, and include the field of the species in the other cells. In three PBEsol tests outside metals, a quarter of the coverage moved a line by 0.14 to 0.37 eV, or 14 to 27% of the species' change to the vacuum level. A line also depends on its structure: bonds 0.02 Å shorter moved one molecule's Hf 4f by 0.22 eV.", "substrate": {"about": "Its own lines are of a hole on one atom near the clean slab's middle, which is only 5 Å under its outermost atoms, moved by their initial-state shifts to the mean of that element's atoms there.", "binding_energy_eV": {"Zr 3d5/2": {"r²SCAN": 186.62, "HSE06": 186.68, "PBEsol": 186.25}, "O 1s": {"r²SCAN": 535.02, "HSE06": 535.05, "PBEsol": 535.13}}, "standard_deviation_of_those_atoms'_levels_in_r²SCAN_eV": {"Zr": 0.03, "O": 0.14}, "electronic_permittivity_in_the_slab's_middle_in_r²SCAN": 4.6, "change_of_the_vacuum_level_from_the_clean_face's_in_r²SCAN_eV": -0.07}, "lines": [{"line": "O 1s", "atom": "O1", "which_is": "O in C2H3O2, bonded to C, and to Zr of the surface", "atoms_like_it_with_itself": 1, "bond_lengths_ang": {"C": [1.28], "surface Zr": [2.19]}, "height_over_the_clean_face's_outermost_heavy_atom_ang": 0.8, "binding_energy_eV": {"r²SCAN": 536.57, "HSE06": 536.57, "PBEsol": 536.64}, "shifts": [{"from": "the substrate's own line", "eV": {"r²SCAN": 1.55, "HSE06": 1.52, "PBEsol": 1.51}, "initial-state_part_in_r²SCAN_eV": 0.32, "final-state_part_in_r²SCAN_eV": 1.23}, {"from": "free AcOH's O bonded to C", "eV": {"r²SCAN": -1.62, "HSE06": -1.63, "PBEsol": -1.62}, "initial-state_part_in_r²SCAN_eV": 0.28, "final-state_part_in_r²SCAN_eV": -1.9}], "in_r²SCAN": {"bader_charge_without_and_with_the_hole_e": [-1.28, -0.74], "species'_gain_of_bader_electrons_with_the_hole": 0.19, "correction_for_the_hole's_images_already_included_eV": 3.31}}, {"line": "C 1s", "atom": "C2", "which_is": "C in C2H3O2, bonded to 2 O and C", "atoms_like_it_with_itself": 1, "bond_lengths_ang": {"O": [1.25, 1.28], "C": [1.5]}, "height_over_the_clean_face's_outermost_heavy_atom_ang": 1.8, "doubt": "Its energy was slow to settle, probably as electrons drifted into a level that the hole pulls down. So every functional's value may include some or all of that transfer, and a measured line may be split, or lie higher. ", "binding_energy_eV": {"r²SCAN": 293.48, "HSE06": 293.75, "PBEsol": 293.34}, "shifts": [{"from": "free AcOH's C bonded to 2 O and C", "eV": {"r²SCAN": -1.78, "HSE06": -1.73, "PBEsol": -1.83}, "initial-state_part_in_r²SCAN_eV": -0.03, "final-state_part_in_r²SCAN_eV": -1.75}], "in_r²SCAN": {"bader_charge_without_and_with_the_hole_e": [1.64, 0.48], "species'_gain_of_bader_electrons_with_the_hole": 0.2, "correction_for_the_hole's_images_already_included_eV": 3.42}}, {"line": "O 1s", "atom": "O3", "which_is": "O in C2H3O2, bonded to C", "atoms_like_it_with_itself": 1, "bond_lengths_ang": {"C": [1.25]}, "hydrogen_bonds": ["accepted from O, 1.59 Å from the H", "accepted from O, 1.85 Å from the H"], "height_over_the_clean_face's_outermost_heavy_atom_ang": 2.0, "binding_energy_eV": {"r²SCAN": 536.55, "HSE06": 536.54, "PBEsol": 536.63}, "shifts": [{"from": "the substrate's own line", "eV": {"r²SCAN": 1.52, "HSE06": 1.49, "PBEsol": 1.49}, "initial-state_part_in_r²SCAN_eV": 0.14, "final-state_part_in_r²SCAN_eV": 1.38}, {"from": "free AcOH's O bonded to C", "eV": {"r²SCAN": -1.64, "HSE06": -1.66, "PBEsol": -1.63}, "initial-state_part_in_r²SCAN_eV": 0.09, "final-state_part_in_r²SCAN_eV": -1.73}], "in_r²SCAN": {"bader_charge_without_and_with_the_hole_e": [-1.24, -0.71], "species'_gain_of_bader_electrons_with_the_hole": 0.18, "correction_for_the_hole's_images_already_included_eV": 3.42}}, {"line": "C 1s", "atom": "C4", "which_is": "C in C2H3O2, bonded to 3 H and C", "atoms_like_it_with_itself": 1, "bond_lengths_ang": {"H": [1.09, 1.09, 1.09], "C": [1.5]}, "height_over_the_clean_face's_outermost_heavy_atom_ang": 2.7, "binding_energy_eV": {"r²SCAN": 290.08, "HSE06": 290.14, "PBEsol": 290.04}, "shifts": [{"from": "free AcOH's C bonded to 3 H and C", "eV": {"r²SCAN": -1.5, "HSE06": -1.47, "PBEsol": -1.52}, "initial-state_part_in_r²SCAN_eV": -0.28, "final-state_part_in_r²SCAN_eV": -1.22}], "in_r²SCAN": {"bader_charge_without_and_with_the_hole_e": [-0.04, -1.1], "species'_gain_of_bader_electrons_with_the_hole": 0.12, "correction_for_the_hole's_images_already_included_eV": 3.63}}, {"line": "Zr 3d5/2", "atom": "Zr5", "which_is": "surface Zr bonded to 6 O, and to O of the species", "atoms_like_it_with_itself": 1, "bond_lengths_ang": {"O": [2.07, 2.14, 2.14, 2.15, 2.17, 2.26], "species O": [2.19]}, "height_over_the_clean_face's_outermost_heavy_atom_ang": -1.1, "binding_energy_eV": {"r²SCAN": 186.96, "HSE06": 187.05, "PBEsol": 186.56}, "shifts": [{"from": "the substrate's own line", "eV": {"r²SCAN": 0.34, "HSE06": 0.38, "PBEsol": 0.31}, "initial-state_part_in_r²SCAN_eV": 0.15, "final-state_part_in_r²SCAN_eV": 0.19}], "in_r²SCAN": {"bader_charge_without_and_with_the_hole_e": [2.69, 2.75], "correction_for_the_hole's_images_already_included_eV": 2.97}}, {"line": "O 1s", "atom": "O6", "which_is": "surface O bonded to H and 2 Zr", "atoms_like_it_with_itself": 1, "bond_lengths_ang": {"H": [1.01], "Zr": [2.14, 2.14]}, "hydrogen_bonds": ["accepted from O, 1.85 Å from the H", "donated to O, 1.59 Å from the H"], "height_over_the_clean_face's_outermost_heavy_atom_ang": -0.2, "binding_energy_eV": {"r²SCAN": 536.16, "HSE06": 536.2, "PBEsol": 536.19}, "shifts": [{"from": "the substrate's own line", "eV": {"r²SCAN": 1.14, "HSE06": 1.15, "PBEsol": 1.06}, "initial-state_part_in_r²SCAN_eV": 0.32, "final-state_part_in_r²SCAN_eV": 0.82}], "in_r²SCAN": {"bader_charge_without_and_with_the_hole_e": [-1.36, -0.84], "correction_for_the_hole's_images_already_included_eV": 3.05}}], "agreement_of_the_functionals": {"shifts_whose_sign_they_agree_on": 8, "shifts_whose_sign_they_disagree_on": 0, "their_mean_span": "0.05 eV, or 4% of the shifts' mean size"}, "clean_face's_top_atoms'_binding_energies_in_r²SCAN_eV": ["O bonded to H and 2 Zr, 0.0 Å deep: 536.23", "Zr bonded to 6 O, 1.2 Å deep: 186.58", "Zr bonded to 7 O, 1.5 Å deep: 186.75", "O bonded to 2 Zr, 0.3 Å deep: 534.55", "O bonded to 3 Zr, 1.8 Å deep: 534.93", "O bonded to 4 Zr, 2.6 Å deep: 535.42", "O bonded to H and 2 Zr, 0.7 Å deep: 536.41"], "structure": {"about": "In Å, with z along the outward normal. The atoms with lines are numbered, and the rest of the species and the slab's nearest atoms follow.", "cell_ang": [[10.255, 0.0, 0.0], [0.0, 10.464, 0.0], [0.0, 0.0, 25.0]], "atoms": ["O1 0.00 0.00 0.00", "C2 -0.30 0.78 0.96", "O3 -1.45 1.26 1.14", "C4 0.83 1.16 1.88", "Zr5 -0.84 -0.58 -1.93", "O6 -2.52 0.43 -1.05", "H 0.45 1.60 2.80", "H 1.45 1.90 1.36", "H 1.46 0.30 2.08", "H -2.24 0.69 -0.12", "H -3.62 -1.05 -1.07", "H -1.61 2.64 -0.08", "O 0.38 0.93 -2.63", "H 1.42 -1.26 -0.93", "O -1.44 -2.06 -3.37", "Zr -3.04 2.01 -2.39", "O 0.96 -1.70 -1.67", "O -1.79 -2.18 -0.81", "O -1.95 0.48 -3.60", "O -1.70 2.95 -1.00", "O -4.23 -1.66 -1.53", "O -4.77 0.94 -2.63", "H -1.31 -2.79 -0.24", "H 3.96 2.41 -0.41", "O 3.40 3.08 -0.83", "O 2.95 0.53 -1.13", "H 1.59 4.21 -1.04", "O 0.96 3.61 -1.48", "Zr -2.96 -3.29 -2.31", "Zr -0.35 1.58 -4.59", "Zr -2.58 -1.06 -5.00"]}, "run_times": ["the ground state of a slab in VASP, in PBEsol and then r²SCAN and then HSE06, with its answer to a field (128 atoms): 1,763 s on 16 vCPUs (Intel Xeon).", "a core hole of a slab in VASP, in PBEsol and then r²SCAN and then HSE06, 6 runs (128 atoms): 1,037 to 1,639 s each on 16 vCPUs (AMD EPYC, Intel Xeon)."]}